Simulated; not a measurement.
{"formula": "Mg2VCl6", "space_group": "C2/m", "property": "refractive index and optical absorption", "method": {"name": "r²SCAN+U+rVV10 by independent particles, moved to HSE06's gap, without excitons, local fields, phonons or spin–orbit coupling", "program": "dft", "known_error": "We have no test on magnets, and in our tests on 54 other crystals with direct gaps over 1.2 eV, it missed the refractive index measured below the gap by 3% on average."}, "notes": ["In a magnet one shift for all transitions is crude, and those within an ion's own shell, which colour many such crystals, are missing. Local fields would lower the index and the absorption most for light polarised perpendicular to its layers. In our tests on four layered semiconductors, that index less the one within the layers was 0.2 to 0.6 too high, so a large birefringence may be half the real one, and a small one many times too small or of the wrong sign.", "The onsets share the error of HSE06's gap. In our tests on 44 magnetic insulators of 3d metals, HSE06 missed the measured gap, mostly an edge of absorption, by 0.7 eV on average, and was usually too wide.", "The remaining notes are on the crystal's structure and ground state.", "In our tests on five chlorides and bromides, the gap in r²SCAN with a U was up to 1.5 eV too narrow.", "r²SCAN+U+rVV10 can choose the wrong magnetic order, or give one to a crystal that really has none."], "caution": "Some of these results are doubtful; see the notes after them.", "values": {"refractive_index_at_long_wavelengths": 1.74, "electronic_permittivity": 3.04, "refractive_index_at_589_nm": 1.77, "refractive_index_at_589_nm_by_polarisation": {"at 36° from c": 1.74, "at 49° from a": 1.78, "along b": 1.78}, "birefringence_at_long_wavelengths": 0.04, "birefringence_at_589_nm": 0.044, "abbe_number": 50, "onset_of_direct_absorption_at_1_per_μm_eV": 4.82, "onset_above_band_gap_eV": 0.2, "onset_of_direct_absorption_at_10_per_μm_eV": 7.15, "direct_absorption_at_589_nm_per_μm": 0, "efficiency_of_an_ideal_solar_cell_0.5_μm_thick_by_direct_absorption_percent": 0.0}, "structure": {"cell": {"a": 15.657, "b": 3.606, "c": 7.173, "beta": 102.47}, "sites": [["Mg", "4i", 0.3335, 0, 0.6668], ["V", "2a", 0, 0, 0], ["Cl", "4i", 0.1631, 0, 0.0911], ["Cl", "4i", 0.17, 0, 0.5753], ["Cl", "4i", 0.4967, 0, 0.7573]], "relaxed_in": "r²SCAN+U+rVV10 (U = 1 eV on V)", "starting_structure": "a calculated one from the Alexandria database"}, "ground_state": {"method": "r²SCAN+U+rVV10", "program": "dft", "energy_above_hull_meV_per_atom": 0, "magnetic_order": "antiferromagnetic"}, "notes_on_the_results": {"notes": ["Every transition is moved up by 1.12 eV, which makes the least direct gap 4.62 eV, as in HSE06. That is also its band gap.", "The transition across r²SCAN+U+rVV10's least direct gap is forbidden or nearly so: its Kane energy 2|p|²/m is under 0.01 eV. No transition at that point up to 3.0 eV higher has a mean Kane energy of 1 eV.", "Some polarisation reaches 1 per μm at 4.76 eV, but from 4.88 to 5.57 eV none does, and only at 6.94 eV do they all. The first polarisation lies at 6° from b and the last at 32° from c, 88° apart. In between, the strongest absorption falls back to 0.00 per μm, at 5.18 eV.", "Up to 12 eV, the mean ε₂, smoothed by 0.1 eV, has peaks of 0.39 at 5.9 eV, 1.3 at 7.4 eV, 3.1 at 9.1 eV and 5.6 at 11.3 eV.", "A weaker band lies below the main absorption, and the onset at 1 per μm may be either's."]}, "run_times": {"this_property": ["HSE06 single point with band energies (18 atoms, 18 k-points, bands at 8 k-points, spin-polarised): 77 s on 16 vCPUs (Intel Xeon).", "r²SCAN+U+rVV10 single point with independent-particle optics (18 atoms, 100 k-points, 160 bands, k·p interpolation between the k-points, spin-polarised): 1.9 min on 16 vCPUs (Intel Xeon).", "r²SCAN+U+rVV10 single point with independent-particle optics (18 atoms, 100 k-points, 1 k-point for the optics, 49 empty bands, spin-polarised): 2.3 min on 16 vCPUs (Intel Xeon).", "Together these used 88 vCPU-minutes."]}}